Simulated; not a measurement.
{"formula": "La2Sn5", "space_group": "Cmmm", "property": "surface energy and work function", "of": {"face": "(1 7 1)", "termination": "La2Sn5, with La2Sn5 at 2.79 Å beneath it as cut"}, "method": {"name": "r²SCAN on a slab", "program": "dft", "known_error": "In our r²SCAN tests, work functions were 0.2 eV too low on average and up to 0.7 (37 faces of 16 crystals), and five elements' mean surface energies within 21% of measurement; compounds' are untested."}, "notes": ["The surface stress is rough: in our test on one face of a metal, it went from 0.8 to 1.9 N/m with the mesh and the thickness.", "The cut breaks 15.4 La–Sn (3.31 to 3.61 Å) and 10.5 Sn–Sn (3.02 to 3.55 Å) bonds per nm², for the two new faces together.", "The slab is bare and stoichiometric. A learned potential (PET-OMat) chose its cut and starting positions, from which r²SCAN relaxed it. A reconstruction may have been missed, and no other thickness was tried.", "The values leave out spin–orbit coupling."], "caution": "The crystal's structure or ground state is in some doubt; see the notes after the results.", "values": {"surface_energy_J_per_m2": 0.62, "work_function_eV": 3.52, "tensile_surface_stress_averaged_over_directions_N_per_m": 0.4, "outer_atoms_move_out_from_slab_middle_A": {"La": {"least": -0.23, "greatest": -0.01}, "Sn": {"least": -0.36, "greatest": 0.26}}}, "structure": {"cell": {"a": 4.64, "b": 36.477, "c": 4.716}, "sites": [["La", "4i", 0, 0.2985, 0], ["La", "4i", 0, 0.4326, 0], ["Sn", "2a", 0, 0, 0], ["Sn", "2c", 0.5, 0, 0.5], ["Sn", "4i", 0, 0.1358, 0], ["Sn", "4j", 0, 0.0729, 0.5], ["Sn", "4j", 0, 0.2234, 0.5], ["Sn", "4j", 0, 0.3638, 0.5]], "relaxed_in": "r²SCAN", "starting_structure": "a measured one from the Crystallography Open Database", "slab": {"atoms": 56, "thickness_A": 11.2, "surface_cell": {"a": 6.62, "b": 21.68, "gamma": 94.9}}}, "ground_state": {"method": "r²SCAN", "program": "dft", "energy_above_hull_meV_per_atom": 0, "magnetic_order": "none"}, "notes_on_the_results": {"notes": ["The remaining notes are on the crystal's structure and ground state.", "Learned potentials relaxed some other structures of this formula and put them higher, and DFT didn't calculate them, so one may still be lower."]}, "run_times": {"this_property": ["The learned potential PET-OMat, first guess at the structure, which DFT may not use (14 atoms): 9 s on 4 vCPUs (AMD EPYC).", "The learned potential PET-OMat, screening and relaxations of candidate slabs, 3 runs (at most 112 atoms): from 37 s (1 face) to 4.3 min (15 faces) on 16 vCPUs, summing to 5.6 min.", "r²SCAN relaxation in a fixed cell, 3 runs (cell with vacuum): from 23 s (14 atoms, 64 k-points, 5 steps) to 2.5 min (56 atoms, 12 k-points, 6 steps) on 16 vCPUs (AMD EPYC), summing to 4.5 min.", "r²SCAN single point, 6 runs: from 25 s (14 atoms, 144 k-points, cell with vacuum) to 2.3 min (56 atoms, 27 k-points, cell with vacuum) on 16 vCPUs (AMD EPYC), summing to 6.8 min.", "Together these used 4.5 vCPU-hours.", "These runs were for 3 cuts of its faces together."]}}